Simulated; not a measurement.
{"formula": "SrRhGa4", "space_group": "Cmcm", "property": "orbital make-up of the electronic states", "method": {"name": "r²SCAN, with Löwdin's projections of the states", "program": "our DFT code", "known_error": "In our tests on 61 crystals, our DFT code and VASP agreed within 0.05 eV on a centre and 1 point on a share nine times in ten, but another choice of orbitals often changes a share by 10 to 60% of itself, and typically moves a centre by 0.1 eV, or by 0.3 for an early metal's d and 0.7 for a metal's p."}, "notes": ["Our DFT code projects the states on free atoms' orbitals, made orthogonal by Löwdin's method, and our own script averages over energy, so counts and shares are approximate.", "A shell's centre is the mean energy of the middle 80% of its filled states, over all its element's atoms, and its marks are the means around their 10% and 90% points. Its count includes its share of the bonds, so a formally empty shell has one too.", "Energies are from the Fermi level, and states are counted down to −12 eV, or −17 for Ga 4s and Ga 4p. A shell may have gaps between its marks, so its centre is a mean and needn't be a level. Weight in a distant band can pull a mark far out, and the centre too.", "Densities of states are of both spins, and are converged to about 5%, except beside narrow peaks and in dips. Those at the Fermi level are averaged over about 0.1 eV, so beside a steep edge they take in its tail.", "The rest of the states lies in shells that aren't named, such as most elements' outer s, or in no orbital, as between the atoms. Most metals' empty p shells aren't projected on, so their neighbours' counts and shares take in part of that weight.", "The empty d shell of Sr is projected on for the shares, and not for the counts.", "The d shell of Sr is wide enough to take in part of the neighbours' states, so its weight at the Fermi level can be too high."], "structure": {"cell": {"a": 4.265, "b": 16.224, "c": 6.709}, "sites": [["Sr", "4c", 0, 0.381, 0.25], ["Rh", "4c", 0, 0.7219, 0.25], ["Ga", "4a", 0, 0, 0], ["Ga", "4c", 0, 0.5714, 0.25], ["Ga", "8f", 0, 0.187, 0.0541]], "relaxed_in": "r²SCAN", "starting_structure": "a calculated one from the Alexandria database"}, "values": {"filled_shells": {"Rh 4d": {"electrons_per_atom": 8.4, "centre_eV": -2.64, "lower_mark_eV": -4.6, "upper_mark_eV": -1.1}, "Ga 4s": {"electrons_per_atom": 1.2, "centre_eV": -5.99, "lower_mark_eV": -8.9, "upper_mark_eV": -2.1}, "Ga 4p": {"electrons_per_atom": 2.1, "centre_eV": -2.89, "lower_mark_eV": -7.3, "upper_mark_eV": -0.4}}, "states_at_the_fermi_level_per_eV_per_atom": 0.39, "mean_states_per_eV_per_atom_in_ranges_from_the_fermi_level": {"−1.5 to 0 eV": 0.54, "−0.3 to 0 eV": 0.48, "0 to 0.3 eV": 0.35, "0 to 1.5 eV": 0.32}, "shares_at_the_fermi_level_percent": {"Ga 4p": 54, "Rh 4d": 17, "Sr 4d": 17, "Ga 4s": 8, "the rest": 4}, "states_at_the_fermi_level_per_eV_per_atom_of_its_element": {"Sr 4d": 0.39, "Rh 4d": 0.41, "Ga 4s": 0.046, "Ga 4p": 0.32}}, "ground_state": {"method": "r²SCAN", "program": "our DFT code", "energy_above_hull_meV_per_atom": 90, "magnetic_order": "none"}, "notes_on_the_results": {"notes": ["Within 1.5 eV of the Fermi level the density of states, per eV and atom and averaged over about 0.1 eV, is highest (0.62) at the lower end of that range. Within 1.5 eV of the Fermi level it is lowest (0.29) at +0.65 eV.", "The remaining notes are on the crystal's structure and ground state.", "Another structure of this formula, one from Alexandria in space group Pmma, lies 48 meV per atom below the crystal."]}, "run_times": {"this_property": ["Our DFT code, r²SCAN single point with density of states, 2 runs (12 atoms, 486 k-points, 2,560-point k-mesh for the density of states): 85 s to 1.7 min each on 16 vCPUs (Intel Xeon).", "Of these, the runs added for the analysis of the shells (methods run: r²SCAN) used 23 vCPU-minutes.", "Of these, the runs added for the analysis of the Fermi level (methods run: r²SCAN) used 27 vCPU-minutes.", "A calculation may also rest on runs that weren't added for it."]}}